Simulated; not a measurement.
{"formula": "HoRh2", "space_group": "Fd-3m", "property": "relaxed structure and ground state", "method": {"name": "BLYP", "program": "our DFT code", "in_general": "The crystal is relaxed with density functional theory in our DFT code, a plane-wave PAW code, using BLYP, a GGA functional, with spin. DFT starts from a learned potential's guess (PET-MAD or PET-OMat) where that lies near the starting structure, and from the starting structure too where the guess goes far. A few collinear magnetic orders are tried wherever a moment survives, and the relaxation keeps the starting symmetry unless such an order lowers it. All this is at 0 K, for perfectly ordered crystals, without zero-point energy, spin–orbit coupling, a Hubbard U or long-range dispersion forces.", "caveats": ["Holding 4f in the core can leave false steps in formation energy against La and Lu, which keep it in the valence. We haven't measured them in BLYP. A frozen 4f shell overstates the lanthanides' contraction. In our r²SCAN tests against measured cells, insulators' volumes were typically 2% too large with Pr or Nd and 1 to 2% too small with Dy to Tm, against 0.5% too large with Y, La or Lu.", "Our PAW files hold the 4f electrons of Ho in the core, as those of a trivalent ion, so its 4f moments and levels are left out unless a method treats that shell by name."]}, "notes": ["Ho is calculated as trivalent, with its 4f electrons held in the core, so their moment and levels are left out. Its PAW file is pslibrary's, regenerated by Quantum ESPRESSO 7.5's atomic code with an added f projector that was set by agreement with VASP.", "Holding 4f in the core can leave false steps in formation energy against La and Lu, which keep it in the valence. We haven't measured them in BLYP. A frozen 4f shell overstates the lanthanides' contraction. In our r²SCAN tests against measured cells, insulators' volumes were typically 2% too large with Pr or Nd and 1 to 2% too small with Dy to Tm, against 0.5% too large with Y, La or Lu."], "values": {"volume_Å3_per_atom": 18.55, "density_g_per_cm3": 11.06, "formation_energy_eV_per_atom": -0.807, "band_gap_eV": 0.0, "magnetic_order_without_4f_moments": "none"}, "structure": {"origin_choice": 2, "cell": {"a": 7.635}, "sites": [["Ho", "8a", 0.125, 0.125, 0.125], ["Rh", "16d", 0.5, 0.5, 0.5]], "relaxed_in": "BLYP", "starting_structure": "a measured one from the Crystallography Open Database", "before_relaxation": {"space_group": "Fd-3m", "origin_choice": 2, "cell": {"a": 7.425}, "sites": [["Ho", "8a", 0.125, 0.125, 0.125], ["Rh", "16d", 0.5, 0.5, 0.5]]}}, "measured": ["Measured at an unlisted temperature: a = 7.425 Å (Loebich and Raub, Journal of the Less-Common Metals 46, 1, 1976; COD 1522391). The relaxed volume is 8.7% larger."], "notes_on_the_results": {"notes": ["Relaxed HoRh₂: space group Fd-3m, 6 atoms in the primitive cell, 18.55 Å³ per atom, 11.06 g/cm³", "Neighbours: Ho has 12 Rh at 3.17 Å and 4 Ho at 3.31 Å. Rh has 6 Rh at 2.70 Å and 6 Ho at 3.17 Å [icosahedron].", "Formation energy: −0.807 eV per atom, from hcp Ho (space group P6_3/mmc) and fcc Rh (space group Fm-3m).", "Magnetism: no moments. No lower state came from starting with parallel spins. Ho's 4f moment is left out, since its 4f electrons are held in the core.", "Band gap (BLYP): none, so it is a metal. The density of states at the Fermi level, averaged over about 0.1 eV, is 0.56 per eV per atom."]}, "run_times": {"this_calculation": ["Our DFT code, BLYP single point, 5 runs (6 atoms): from 3 s (7×7×7 k-mesh, light settings) to 7 s (7×7×7 k-mesh, spin-polarised, light settings) on 4 vCPUs (Intel Xeon), summing to 24 s.", "Our DFT code, BLYP relaxation (6 atoms, 7×7×7 k-mesh, 5 steps): 14 s on 4 vCPUs (Intel Xeon).", "Our DFT code, BLYP single point with band energies (6 atoms, 432 k-points, bands at 72 k-points): 8 s on 4 vCPUs (Intel Xeon).", "Together these used 3.1 vCPU-minutes."]}}